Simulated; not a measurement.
{"step": "Al(hfac)(CH3)2* → Al(hfac)(CH3)* + CH3*", "abbreviations": {"hfac": "hexafluoroacetylacetonate, C5HO2F6"}, "face": "Ru(0001)", "about": "Part of a network of reactions for the thermal atomic layer deposition of Ru on itself. The slab was cut from the crystal at rev-vdW-DF2's lattice (a = 2.711, c = 4.276 Å), and is 6.4 Å thick, with its lowest 50% of atoms held. In rev-vdW-DF2's tests of this slab with Cl, CO and an adatom, a finer k-mesh than the energies' moved an energy of adsorption by up to 0.01 eV (0.5%), a wider cell (where the site was the same) by 0.01 eV (0.6%), and more held layers by 0.07 eV (3.3%), where the percentages are of those energies' mean size.", "method": "Plane-wave PAW DFT in our DFT code. rev-vdW-DF2 made the structures and vibrations, from starts that learned potentials proposed, and r²SCAN+rVV10, optB88-vdW and RPBE are single points on those structures. optB88-vdW is close kin to rev-vdW-DF2, so their agreement shows little, and RPBE has no dispersion, so it binds large fragments too weakly. A star marks what is adsorbed. Each fragment is alone in its cell on a clean face, where a film that grows is crowded and rough. Energies are electronic, with no zero-point energy unless they say so. The slab is Ru100, with its lowest 50 atoms held, in a cell of 1.59 nm² by 25 Å, with a dipole correction. Its k-mesh is 2×2 shifted for structures and 3×3 shifted for energies, which are extrapolated from a Gaussian smearing of 0.2 eV. Each energy had a search for lower electronic states. rev-vdW-DF2's also tested for a magnet, and the other methods have spin only where it found one. Wavenumbers are with the slab held still, so by the reduced mass the stretch of a bond to one of its atoms is too low, by up to about half where that atom is much the lighter. Reactants and products are each at their lowest found, and apart, from runs that aren't among those timed here. Free molecules and solids were relaxed in rev-vdW-DF2 too, in cells and meshes of their own, and each method has one cutoff for them and the slab. Atoms count as bonded within 1.22 times the sum of their covalent radii plus 0.1 Å, and hollows of different stacking aren't told apart.", "search": "The learned potential PET-MAD began 18 scans and 40 guesses with the bonds half made, and refined the lowest, which it also tried at 24 other places. Another learned potential climbed from 32 copies of the lowest tops. DFT tried 1 of the lowest paths, and a lower one may exist. Moves between sites and conformers are taken to be faster than the step. One calculator jumped between all these structures, which is the likely cause of any warning on its trajectory's energy.", "known_errors": ["Against 15 barriers of small molecules on Ru, Rh, Ir and NiAl, derived from measurements (three are those of functionals that match molecular beams, one of them RPBE), the mean absolute error was 0.41 eV (46% of the mean size) in rev-vdW-DF2, 0.50 (55%) in r²SCAN+rVV10, 0.35 (39%) in optB88-vdW and 0.16 (18%) in RPBE. On average rev-vdW-DF2 put the 7 from the gas 0.56 eV (77%) too low, the 5 splittings on the surface 0.29 eV (31%) too low and the 3 recombinations 0.28 eV (22%) too high. In rev-vdW-DF2, 29 differences between them of over 0.2 eV (0.87 on average) were 58% off, and 86% had the right sign. So rev-vdW-DF2 missed our pass mark (0.2 eV and 25%, with differences under 50% off and 85% right in sign). RPBE met it. Trends between faces are barely tested. No measured case had a halogen, a precursor or a large ligand, or was on Mo or a silicide.", "In all 26 whole reactions that were checked against tabulated enthalpies (of metal halides, carbonyls and RuO₄), all four methods put the way from the gaseous precursor to the film too far uphill, by a mean 1.6 to 1.9 eV a molecule (47% to 57% of the mean size). Their spread doesn't show this error, and how it's shared among the steps is unknown.", "A random 162 steps were searched again on PET-MAD alone, about three times as hard and from another seed. In rev-vdW-DF2 its top was over 0.1 eV lower (about 14% of a typical barrier) in 24, and that much higher in 11. Only 10 of the lower ones were converged saddles that lead to the products, and those were at most 0.5 eV lower.", "As a test of the program alone, VASP made r²SCAN+rVV10 single points on the same structures for 1099 steps of smaller fragments without spin. Its barriers differed from our DFT code's by a mean 0.004 eV (0.6% of their mean size), and by at most 0.03."], "outcome": "The top is a saddle that was converged on DFT's forces, with a negative curvature along its mode. DFT relaxations from its two sides gave the structures before and after it. Those could stop at 0.05 eV/Å, so either may be a shelf and no true minimum.", "top_above_the_reactants_eV": {"rev-vdW-DF2": 0.09, "r²SCAN+rVV10": 0.12, "optB88-vdW": 0.12, "RPBE": 0.1, "range": "0.03 eV, 28% of their mean size (0.03 eV without RPBE)"}, "top_above_the_free_molecule_eV": {"rev-vdW-DF2": -2.66, "r²SCAN+rVV10": -3.39, "optB88-vdW": -2.62, "RPBE": 0.26, "range": "3.65 eV, 163% of their mean size (0.77 eV without RPBE)", "signs": "differ, but only by RPBE's"}, "reaction_energy_eV": {"rev-vdW-DF2": -0.87, "r²SCAN+rVV10": -0.84, "optB88-vdW": -0.72, "RPBE": -0.84, "range": "0.15 eV, 18% of their mean size (0.15 eV without RPBE)", "signs": "agree"}, "rates": {"about": "By transition-state theory, at kT/h over the highest in free energy of the top and the two sides, with no tunnelling, diffusion or count of equivalent paths. Where two fragments meet, a constant is per site, and is to be multiplied by both coverages. The adsorbate's atoms vibrate harmonically on a rigid slab, with imaginary modes and those under 50 cm⁻¹ raised to that, which understates the entropy of what is loosely bound.", "°C": [200, 300, 400], "forward": {"rev-vdW-DF2_zero_point_change_to_the_top_eV": -0.02, "rev-vdW-DF2_prefactor_over_the_top_at_300_°C_per_s": "6.6e+12", "log10_rate_constant_per_s": {"rev-vdW-DF2": [12.1, 12.2, 12.3], "r²SCAN+rVV10": [11.7, 11.9, 12.1], "optB88-vdW": [11.7, 11.9, 12.1], "RPBE": [11.9, 12.1, 12.2], "range": [0.4, 0.3, 0.2], "range_without_RPBE": [0.4, 0.3, 0.2]}}, "backward": {"rev-vdW-DF2_zero_point_change_to_the_top_eV": 0.03, "rev-vdW-DF2_prefactor_over_the_top_at_300_°C_per_s": "2.8e+12", "log10_rate_constant_per_s": {"rev-vdW-DF2": [2.0, 3.8, 5.1], "r²SCAN+rVV10": [1.9, 3.7, 5.0], "optB88-vdW": [3.2, 4.8, 6.0], "RPBE": [2.1, 3.9, 5.2], "range": [1.3, 1.1, 1.0], "range_without_RPBE": [1.3, 1.1, 1.0]}}, "from_the_gas": {"about": "Of an ideal gas that is trapped at every collision, and then either leaves or takes this step, on 15 sites a nm².", "collisions_per_site_and_s_at_10_Pa": [5000.0, 4500.0, 4200.0], "log10_chance_per_collision": {"rev-vdW-DF2": [0.0, 0.0, 0.0], "r²SCAN+rVV10": [0.0, 0.0, 0.0], "optB88-vdW": [0.0, 0.0, 0.0], "RPBE": [-10.8, -10.3, -10.0], "range": [10.8, 10.3, 10.0], "range_without_RPBE": [0.0, 0.0, 0.0]}}}, "in_rev-vdW-DF2": {"apart": {"Al(hfac)(CH3)2*": "C to 1 Ru (×4); H to 1 Ru; O to 1 Ru (×2)", "Al(hfac)(CH3)*": "Al to 3 Ru; O to 1 Ru (×2); C to 1 Ru (×3)", "CH3*": "C to 3 Ru"}, "along_the_path": {"before": {"eV_against_the_top_on_the_structures_mesh": -0.09, "parting_Al1–C2_Å": 2.02, "bonded": "C to 1 Ru (×4); H to 1 Ru; O to 1 Ru (×2)"}, "top": {"eV_against_the_top_on_the_structures_mesh": 0.0, "parting_Al1–C2_Å": 2.16, "bonded": "Al to 2 Ru; C to 1 Ru (×4); O to 1 Ru (×2)"}, "after": {"eV_against_the_top_on_the_structures_mesh": -0.57, "parting_Al1–C2_Å": 2.96, "bonded": "Al to 3 Ru; C to 2 Ru; H to 1 Ru; O to 1 Ru (×2); C to 1 Ru (×3)"}}, "at_the_top": {"bonds_to_the_slab_Å": {"Al1–Ru(s)": [2.95, 2.97], "C2–Ru(s)": [2.27], "O10–Ru(s)": [2.2], "C11–Ru(s)": [2.15], "C12–Ru(s)": [2.22], "C14–Ru(s)": [2.19], "O15–Ru(s)": [2.11]}, "own_bonds_Å": {"Al1–C2": 2.16, "Al1–C6": 1.96, "Al1–O10": 1.83, "O10–C11": 1.41, "C11–C12": 1.45, "C12–C14": 1.48, "Al1–O15": 1.85, "C14–O15": 1.43, "C14–C16": 1.53, "C16–F17": 1.35, "C16–F18": 1.36, "C16–F19": 1.36, "C11–C20": 1.52, "C20–F21": 1.35, "C20–F22": 1.35, "C20–F23": 1.38}, "bader_charge_e": -0.93, "bader_charges_e": {"Al1": 2.38, "C2": -0.65, "C6": -0.69, "O10": -1.23, "C11": 0.41, "C12": -0.12, "C14": 0.36, "O15": -1.22, "C16": 1.73, "F17": -0.64, "F18": -0.62, "F19": -0.64, "C20": 1.71, "F21": -0.61, "F22": -0.64, "F23": -0.63}, "work_function_eV": {"clean": 5.29, "with_it": 5.19}, "d_band_centre_of_the_bonded_atoms_when_clean_eV": -1.46, "largest_move_of_a_slab_atom_Å": 0.14, "wavenumbers_cm-1": "138i 48 56 57 62 77 82 84 93 118 140 149 184 197 208 224 254 265 279 286 296 347 362 369 408 414 436 456 485 503 516 528 576 590 614 641 646 658 675 677 689 743 763 777 875 926 960 1027 1050 1082 1092 1129 1170 1171 1191 1207 1220 1318 1361 1377 1404 1407 2656 2900 2938 2973 3007 3024 3052", "structure_Å": "Al1 0.00 0.00 2.60; C2 -0.61 2.06 2.32; H3 -1.49 1.78 2.92; H4 -0.90 3.05 1.90; H5 0.23 2.32 2.99; C6 0.15 0.09 4.54; H7 1.08 0.59 4.86; H8 0.15 -0.92 4.97; H9 -0.69 0.64 5.00; O10 -1.25 -1.26 2.13; C11 -0.89 -2.62 2.13; C12 0.47 -3.13 2.15; H13 0.58 -4.12 2.61; C14 1.71 -2.35 2.06; O15 1.47 -0.94 1.99; C16 2.72 -2.63 3.17; F17 3.87 -1.93 3.00; F18 2.23 -2.28 4.39; F19 3.03 -3.95 3.23; C20 -1.89 -3.37 3.00; F21 -1.84 -2.95 4.28; F22 -1.69 -4.71 3.00; F23 -3.18 -3.16 2.57; Ru(s) 1.07 -0.75 -0.07; Ru(s) -0.36 1.56 0.12; Ru(s) -1.73 -0.82 0.03; Ru(s) -0.41 -3.20 0.11; Ru(s) 2.33 -3.07 0.08"}}, "notes": ["Whatever has over nine atoms other than H is in a wider cell than the rest. Each energy is taken against its own cell's clean slab.", "In RPBE the reactant lies above the free molecule at this structure, so that method's rates here mean little.", "No barrier was sought between the gas and its adsorbed state."], "run_times": ["a search for a fragment's poses with the learned potential PET-MAD (123 atoms): 1,066 s on 16 vCPUs (Intel Xeon).", "a search for a step's saddles with the learned potential PET-MAD (123 atoms): 1,343 s on 16 vCPUs (AMD EPYC).", "rev-vdW-DF2 search for a saddle and its ends in our DFT code, with the learned potential PET-MAD choosing the steps (123 atoms): 844 s on 16 vCPUs (Intel Xeon).", "rev-vdW-DF2 relaxation of a slab in our DFT code (100 atoms): 82 s on 16 vCPUs (AMD EPYC).", "rev-vdW-DF2 single point on a slab in our DFT code, with a search for lower electronic states, 3 runs (100 to 123 atoms): 47 to 1,132 s each on 16 vCPUs (AMD EPYC).", "r²SCAN+rVV10 single point on a slab in our DFT code, with a search for lower electronic states, 2 runs (100 to 123 atoms): 266 to 464 s each on 16 vCPUs (AMD EPYC).", "optB88-vdW single point on a slab in our DFT code, with a search for lower electronic states, 2 runs (100 to 123 atoms): 78 to 152 s each on 16 vCPUs (AMD EPYC).", "RPBE single point on a slab in our DFT code, with a search for lower electronic states, 2 runs (100 to 123 atoms): 54 to 154 s each on 16 vCPUs (AMD EPYC).", "searches for saddles and their ends with a learned potential, and not DFT (123 atoms): 14 s on one shared H100.", "rev-vdW-DF2 force constants of an adsorbate by finite differences in our DFT code, 4 runs (123 atoms): 1,495 to 1,716 s each on 16 vCPUs (AMD EPYC, Intel Xeon)."]}